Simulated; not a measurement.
{"formula": "Mg4As3", "space_group": "I-43d", "property": "relaxed structure and formation energy", "method": {"name": "r²SCAN", "program": "dft", "known_error": "On compounds other than oxides and halides in our tests, it missed measured formation enthalpies by 0.06 eV per atom and volumes by 1.6% on average. Its competing phases and elements may have used any of our builds. Put on one zero, their energies agreed within 0.13 meV per atom in nine of ten, but about one magnetic run in fifty ended in another state."}, "notes": ["A learned potential took the relaxation's first steps, and DFT finished it. No distortion of lower symmetry was looked for, except any that an order of spins or orbitals brings, so the crystal may be unstable against one.", "The hull is built from a list of measured and predicted phases of these elements, in the same method. Most of those were relaxed by a learned potential and then loosely by DFT, which in a few left the potential's cell as it was.", "The states at the Fermi level are averaged over about 0.1 eV.", "The formation energy is relative to hcp Mg and black As (not its usual form).", "Our list of phases has no other structure of this formula, so none was compared."], "values": {"formation_energy_eV_per_atom": -0.583, "energy_above_hull_meV_per_atom": 176, "cohesive_energy_eV_per_atom": 2.79, "band_gap_eV": 0.0, "states_at_fermi_level_per_eV_per_atom": 0.83, "unenhanced_sommerfeld_coefficient_mJ_per_K2_per_mol_of_atoms": 1.95, "density_g_per_cm3": 3.94, "volume_Å3_per_atom": 19.36, "magnetic_order": "none", "dimensions_of_bonding": 3, "is_polar": false, "nearest_neighbours_Å": {"Mg–As": 2.76}, "neighbours": {"Mg": "6 As (3 at 2.76 and 3 at 2.88 Å) [MgAs₆ octahedron, angles 83 to 108°]", "As": "8 Mg (4 at 2.76 and 4 at 2.88 Å)"}, "shortest_distances_of_other_pairs_Å": {"Mg–Mg": 3.09}, "lowest_mixture_of_other_formulas": [{"formula": "Mg3As2", "space_group": "Ia-3", "share_of_atoms": 0.929, "formation_energy_eV_per_atom": -0.794, "structure_is_from": "the Materials Project"}, {"formula": "MgAs4", "space_group": "P4_12_12", "share_of_atoms": 0.071, "formation_energy_eV_per_atom": -0.305, "structure_is_from": "the Materials Project"}], "energy_above_that_mixture_meV_per_atom": 176}, "structure": {"cell": {"a": 8.154}, "sites": [["Mg", "16c", 0.0766, 0.0766, 0.0766], ["As", "12a", 0.375, 0, 0.25]], "relaxed_in": "r²SCAN", "before_relaxation": {"source": "a guess, made by putting other elements into another crystal's structure, and relaxing or resizing it with learned potentials", "space_group": "I-43d", "cell": {"a": 8.17}, "sites": [["Mg", "16c", 0.0763, 0.0763, 0.0763], ["As", "12a", 0.375, 0, 0.25]]}}, "notes_on_the_results": {"notes": ["Through its 6 As, Mg shares faces with 5 Mg, edges with 6 Mg, and corners with 15 Mg (Mg–As–Mg 130 to 164°).", "The relaxed crystal is itself among the listed phases, one built by analogy with a form of Ba₄As₃.", "No lower state came from starting with parallel or opposed spins."]}, "run_times": {"relaxation_and_ground_state": ["The learned potential PET-MAD, first guess at the structure, which DFT may not use (14 atoms): 14 s on 4 vCPUs (AMD EPYC).", "r²SCAN single point, 8 runs (14 atoms): from 10 s to 45 s (both of those: 5×5×5 k-mesh, spin-polarised, light settings) on 4 vCPUs, summing to 2.9 min.", "r²SCAN single point, 3 runs (spin-polarised, light settings): from 8 s (14 atoms, 5×5×5 k-mesh) to 58 s (28 atoms, 108 k-points) on 16 vCPUs, summing to 82 s.", "r²SCAN relaxation (14 atoms, 6×6×6 k-mesh, 4 steps): 10 s on 16 vCPUs (Intel Xeon).", "r²SCAN single point with band energies, 2 runs (14 atoms, 6×6×6 k-mesh, bands at 50 k-points): 10 to 13 s each on 16 vCPUs (Intel Xeon).", "Together these used 43 vCPU-minutes."]}}